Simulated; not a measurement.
{"series": "Ir(CH2CHCH2)(CO)3* + O* → Ir(CH2CHCH)(CO)3* + OH* on Ir(111)", "what_changes": "the layer that covers the face", "about": "These values are gathered from the members' own records, and the series may have further members that aren't given here. A pair of members is compared in the methods that have both. The methods disagree on it if two put it in opposite orders, each by more than any stated margin, and it's otherwise too close to tell if one is within that margin. Signs are counted likewise. A percentage is null where the mean size is within the margin. Agreement between methods doesn't show that they're right.", "quantities": [{"quantity": "the top above the reactants, in eV", "methods_and_checks": ["Plane-wave PAW DFT. rev-vdW-DF2 made the structures and vibrations, from starts that learned potentials proposed, and r²SCAN+rVV10, optB88-vdW and RPBE are single points on those structures. optB88-vdW is close kin to rev-vdW-DF2, so their agreement shows little. RPBE has no dispersion, so it binds large fragments too weakly, to the slab and to each other. A star marks what is adsorbed. Energies are electronic, with no zero-point energy unless they say so. PET-MAD ran with D3 dispersion. A covered cell keeps its whole layer, and no barrier to getting through that is counted. Against 15 barriers of small molecules on Ru, Rh, Ir and NiAl, derived from measurements (three are those of functionals that match molecular beams, one of them RPBE), the mean absolute error was 0.41 eV (46% of the mean size) in rev-vdW-DF2, 0.50 (55%) in r²SCAN+rVV10, 0.35 (39%) in optB88-vdW and 0.16 (18%) in RPBE. On average rev-vdW-DF2 put the 7 from the gas 0.56 eV (77%) too low, the 5 splittings on the surface 0.29 eV (31%) too low and the 3 recombinations 0.28 eV (22%) too high. In rev-vdW-DF2, 29 differences between them of over 0.2 eV (0.87 on average) were 58% off, and 86% had the right sign. So rev-vdW-DF2 missed our pass mark (0.2 eV and 25%, with differences under 50% off and 85% right in sign). RPBE met it. Trends between faces are barely tested. No measured case had a halogen, a precursor or a large ligand, or was on Mo or a silicide. That check is of clean faces. Among spectators only two values were checked, water's binding among O on Ru and CO's barrier to burning among O on Rh (with 0.44 of a layer, against the measured 0.5), and the mean absolute error was 0.18 eV (20% of the mean size) in rev-vdW-DF2, 0.33 (37%) in r²SCAN+rVV10, 0.18 (21%) in optB88-vdW and 0.27 (30%) in RPBE. These are too few for a pass."], "members": [{"member": "none", "rev-vdW-DF2": 1.37, "r²SCAN+rVV10": 1.43, "optB88-vdW": 1.45, "RPBE": 1.72}, {"member": "O*, 12 in the cell, or 7.4 a nm²", "note": "Its own record lists doubts.", "rev-vdW-DF2": 1.7, "r²SCAN+rVV10": 1.75, "optB88-vdW": 1.63, "RPBE": 1.83}], "agreement": {"margin": 0.05, "all methods but RPBE": {"on_each_member's_sign": {"agree": 2, "disagree": 0}, "on_each_pair's_order": {"agree": 1, "disagree": 0}}, "all methods": {"on_each_member's_sign": {"agree": 2, "disagree": 0}, "on_each_pair's_order": {"agree": 1, "disagree": 0}}, "r²SCAN+rVV10 against rev-vdW-DF2": {"on_each_member's_sign": {"agree": 2, "disagree": 0}, "on_each_pair's_order": {"agree": 1, "disagree": 0}, "mean_difference": 0.055, "mean_absolute_difference_as_percent_of_the_mean_size": 3.6, "mean_absolute_difference_in_changes_between_members_as_percent_of_their_mean_size": 3.0}, "optB88-vdW against rev-vdW-DF2": {"on_each_member's_sign": {"agree": 2, "disagree": 0}, "on_each_pair's_order": {"agree": 1, "disagree": 0}, "mean_difference": 0.005, "mean_absolute_difference_as_percent_of_the_mean_size": 4.9, "mean_absolute_difference_in_changes_between_members_as_percent_of_their_mean_size": 45.5}, "RPBE against rev-vdW-DF2": {"on_each_member's_sign": {"agree": 2, "disagree": 0}, "on_each_pair's_order": {"agree": 1, "disagree": 0}, "mean_difference": 0.24, "mean_absolute_difference_as_percent_of_the_mean_size": 15.6, "mean_absolute_difference_in_changes_between_members_as_percent_of_their_mean_size": 66.7}}}]}